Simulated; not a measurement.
{"property": "adsorption energy", "adsorbate": "O3", "adsorbate_name": "ozone", "adsorbate_formula": "O3", "surface": "bare α-MoO₃(010)", "series": ["Adsorption of oxidants on bare α-MoO₃(010), changing the oxidant", "Adsorption of O3 on bare oxides, changing the oxide"], "definition": "The energy of the slab with one adsorbate, less those of the relaxed clean slab and the free adsorbate, so that a negative one means binding. It has no zero-point, thermal or spin–orbit term.", "method": "Plane-wave PAW DFT, with a dipole correction and Gaussian smearing of 0.01 eV, extrapolated to none. r²SCAN+rVV10 relaxed the slabs at a cutoff of 570 eV with a shifted 2×2 mesh. rev-vdW-DF2, RPBE-D3, HSE06-D3 and ωB97M-V are self-consistent single points on those structures, at 510 eV (570 for ωB97M-V). D3 is the dftd3 library's, with zero damping for RPBE and Becke–Johnson damping for HSE06. The free adsorbate is in a box, at Γ. The DFT code's cutoffs are the middle of a smooth edge, and its single points have its search for lower electronic states. The slab's runs have no spin, and that with the adsorbate was tested for a magnetic state.", "slab": "The slab was cut from the bulk crystal, with one double layer of octahedra, of which the lower Mo and two in three of their O are held. Its cell has 54 O and 18 Mo, and one adsorbate on one side, which is 0.77 per nm².", "search": "The learned potential PET-MAD with D3 proposed poses from 80 starts and 24 further moves. DFT took a few steps in 9 trials, and went on to relax 3. The search was for the whole molecule, and didn't look for its reactions, whose products may lie much lower. Starts were put in contact, so a barrier may lie between the gas and a structure here.", "known_errors": "Against 25 measured energies of small molecules on bare MgO, TiO₂ and ZnO, r²SCAN+rVV10 passed our check. It missed them by 0.12 eV on average (20% of their mean), always binding too strongly, and changes between like cases by 0.08 eV (23%). The other methods' errors in the energies were 9% in rev-vdW-DF2, 17% in RPBE-D3, 24% in HSE06-D3 and 19% in ωB97M-V. In 76 adsorptions of molecules on silicon and, less often, its oxide and nitride, mostly weak ones, the mean differences from our values corrected to CCSD(T) were 8% (0.05 eV) for r²SCAN+rVV10, 10% for rev-vdW-DF2, 12% for ωB97M-V, 15% for RPBE-D3 and 17% for HSE06-D3. In 70 random cases, two searches that were at least as thorough as this one differed by over 0.05 eV in five (by up to 1.2 eV, or about 50%), and in a sixth only one of them found a minimum with the molecule whole. So a lower structure is missed in a few per cent or more. In 25 cases, 1.3 to 2 times the area moved the energy by 0.02 eV on average (1%), and 0.19 at most. In 27 cases on nine crystalline faces, a slab half as thick again moved it by 0.01 eV on average (1%) and 0.08 at most, but on rutile TiO₂(110) the thickness moved it by up to 0.3 eV (12%).", "notes": ["The face's indices are those of the setting Pbnm. The slab is one sheet, which is too thin for a step that removes Mo."], "adsorption_energy_eV": {"r²SCAN+rVV10": -0.26, "rev-vdW-DF2": -0.16, "RPBE-D3": -0.1, "HSE06-D3": -0.13, "ωB97M-V": -0.21}, "agreement": "The 5 functionals agree on the sign. They span 0.16 eV, or 62% of r²SCAN+rVV10's value.", "in_r²SCAN+rVV10": {"geometry": {"about": "A bond here is a distance within 0.4 Å of the sum of two covalent radii, or 0.3 Å with H.", "binding": "No atom of it is within bonding distance of the surface, and it has no ordinary hydrogen bond.", "pair_that_comes_nearest_to_a_bond_ang": {"adsorbate O to surface Mo": 3.6}, "height_of_its_lowest_O_over_the_outermost_O_ang": 0.96, "its_most_changed_bonds_free_and_adsorbed_ang": {"O–O": [[1.257, 1.263], [1.257, 1.253]]}, "largest_move_in_the_slab_but_for_H_ang": {"O": 0.13}, "shortest_distance_to_its_periodic_images_ang": 9.07}, "parts_of_the_energy_eV": {"straining_the_slab": 0.02, "straining_the_adsorbate": 0.0, "joining_the_two_in_those_shapes": -0.28}, "rVV10's_term_within_the_whole_eV": -0.15, "bader_charges_e": {"net_on_the_adsorbate's_atoms": 0.0}, "dipole_of_the_free_adsorbate_debye": 0.65, "shift_of_the_vacuum_level_on_adsorption_eV": -0.18, "vibrations": {"about": "Harmonic and unscaled. The slab is fixed. Modes against the surface are rough, and those under 100 cm⁻¹ aren't listed.", "free_per_cm": [1244, 1152, 749], "adsorbed_per_cm": [1240, 1134, 744, 207, 120], "change_of_zero_point_energy_on_adsorption_eV": 0.03}, "structure": {"about": "In Å, from the slab's nearest atom, with z along the outward normal.", "cell_ang": [[11.036, 0.0, 0.0], [0.0, 11.71, 0.0], [0.0, 0.0, 23.0]], "adsorbate": ["O -1.70 2.07 0.96", "O -0.93 2.09 1.97", "O 0.31 2.06 1.77"], "nearest_atoms_of_the_slab": ["O 0.00 0.00 0.00", "O 0.00 4.15 0.03", "O -3.70 4.05 0.02", "O -3.69 0.09 0.01", "O 0.00 2.02 -1.78", "O -3.68 2.02 -1.85", "Mo 0.00 0.27 -1.64", "O -1.84 3.88 -2.17", "Mo -3.68 0.28 -1.64", "Mo 0.00 4.20 -1.64", "O -1.84 -0.01 -2.19", "Mo -3.69 4.18 -1.64"]}}, "orbital_levels_from_the_vacuum_eV": {"about": "A thin slab's edges differ from a thick crystal's, and may be those of either face. An empty level within 1.2 eV of the vacuum is left out.", "r²SCAN+rVV10": {"clean_slab_over_the_whole_zone": {"highest_filled": -8.9, "lowest_empty": -6.58}, "free_adsorbate": {"highest_filled": -8.2, "lowest_empty": -6.0}, "clean_slab_on_the_mesh": {"highest_filled": -9.01, "lowest_empty": -6.4}, "with_the_adsorbate_on_the_mesh": {"highest_filled": -8.35, "lowest_empty": -6.22, "shares_of_those_on_the_adsorbate": [0.9, 0.05]}}, "HSE06": {"clean_slab_over_the_whole_zone": {"highest_filled": -9.62, "lowest_empty": -6.35}, "free_adsorbate": {"highest_filled": -9.38, "lowest_empty": -5.45}, "clean_slab_on_the_mesh": {"highest_filled": -9.74, "lowest_empty": -6.15}, "with_the_adsorbate_on_the_mesh": {"highest_filled": -9.41, "lowest_empty": -5.96, "shares_of_those_on_the_adsorbate": [0.82, 0.0]}}}, "runs_below": "They are those on the slab with its adsorbate, and any that ran out of memory. The references' had like inputs, and are left out with their warnings. The first steps were stopped after six on purpose, which the DFT code can call a failure.", "run_times": ["search for poses with the learned potential PET-MAD-S 1.6.0 and D3 (75 atoms): 752 s on 16 vCPUs (AMD EPYC).", "r²SCAN+rVV10 first steps from several poses in the DFT code, 3 runs (75 atoms): 81 to 1,093 s each on 8 vCPUs (AMD EPYC, Intel Xeon).", "r²SCAN+rVV10 relaxation, 2 runs (75 atoms): 304 to 337 s each on 8 vCPUs (Intel Xeon).", "r²SCAN+rVV10 forces at displaced structures, for vibrations, in the DFT code (75 atoms): 733 s on 8 vCPUs (AMD EPYC).", "r²SCAN+rVV10 single point, 2 runs (75 atoms): 770 to 1,303 s each on 8 vCPUs (AMD EPYC).", "rev-vdW-DF2 and RPBE single points (75 atoms): 79 s on 8 vCPUs (AMD EPYC).", "HSE06 single point (75 atoms): 996 s on 8 vCPUs (AMD EPYC).", "run in the DFT code that needed more memory: 1,074 s on 8 vCPUs (AMD EPYC).", "ωB97M-V single point (75 atoms): 1,103 s on 16 vCPUs (AMD EPYC)."]}